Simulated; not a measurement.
{"formula": "BaAu12", "space_group": "I4/mmm", "property": "optical response and colour of a metal", "method": {"name": "r²SCAN", "program": "dft", "known_error": "In our tests on 21 metals, its reflectance near 633 nm missed the measured one by 4 percentage points in the median, but by 19 to 28 in copper, TiN and AuAl₂, and in an earlier test by 38 in VN."}, "notes": ["The spectrum is that of independent particles, without local fields or spin–orbit coupling. The free electrons' damping isn't calculated, but taken as 0.1 eV. The transitions between bands are smeared by 0.1 eV, and their lifetimes, which would smooth peaks and dips, are left out.", "A reflectance is a flat surface's at normal incidence, and the colour is that of its mirror reflection in daylight. They and ε are means over polarisations. The film is free-standing and has that mean ε, and the sunlight is AM1.5G. The sphere is far smaller than the wavelength, and a value for a range is a mean over photon energy.", "r²SCAN puts the filled d bands of Au too high, so any transitions from them begin too low, in a true metal by some tenths of an eV.", "The lowest plasmon is taken as the first energy at which ε₁ rises through zero with an ε₂ under 2, or under 5 if that zero is sharp."], "values": {"unscreened_plasma_energy_of_free_electrons_eV": 4.81, "least_unscreened_plasma_energy_over_polarisations_eV": 4.45, "polarisation_of_plasmon_and_onset": "across c", "lowest_plasmon_eV": null, "interband_onset_eV": null, "reflectance_percent": {"450 nm": 44, "550 nm": 60, "633 nm": 69, "650 nm": 71}, "permittivity_at_633_nm": {"ε1": -10, "ε2": 11}, "interband_ε2": {"0.5 eV": 93, "0.75 eV": 57, "1 eV": 41, "1.25 eV": 32, "1.5 eV": 20, "2 eV": 11, "3 eV": 8.5, "5 eV": 5.3}, "plasmonic_quality_−ε1/ε2_at_633_nm": 0.91, "colour_CIELAB": {"L*": 82, "a*": 3, "b*": 15, "C*": 15}, "sunlight_absorbed_by_an_opaque_piece_percent": 33, "daylight_through_a_10_nm_film_percent": 39, "width_of_hyperbolic_range_eV": 0.0, "absorption_of_a_small_sphere_in_water_um2_per_um3": {"400 to 700 nm": 27, "700 to 1350 nm": 4.0}, "mean_interband_ε2_from_800_to_2500_nm": 45}, "structure": {"cell": {"a": 9.492, "c": 5.7}, "sites": [["Ba", "2a", 0, 0, 0], ["Au", "8f", 0.25, 0.25, 0.25], ["Au", "8i", 0.3516, 0, 0], ["Au", "8j", 0.2784, 0.5, 0]], "relaxed_in": "r²SCAN", "starting_structure": "a calculated one from the Alexandria database"}, "ground_state": {"method": "r²SCAN", "program": "dft", "energy_above_hull_meV_per_atom": 15, "magnetic_order": "none"}, "notes_on_the_results": {"notes": ["The free electrons' plasma energy is 4.81 eV (5.0 across c and 4.4 along c). The plasmon is given for light polarised across c, where the crystal conducts best. That polarisation's ε₁ first rises through zero at 6.04 eV, but with an ε₂ of 3.5 that is too damped to count as a plasmon. With such a loss a zero counts only if its width is under a fifth of its energy, and this one's width is 4.74 eV. That polarisation has no plasmon up to 21 eV.", "For light polarised across c, the ε₂ of the transitions between bands is already over 1 at 0.3 eV, the lowest energy that is looked at, so no onset is given.", "At 633 nm, by axis, ε is −12 + 8.6i across c and −6.7 + 16i along c. Depending on the polarisation, it reflects 74% across c and 60% along c, a contrast of 14 points.", "The absorption of a small sphere of it in water has no strong, clear peak between 0.5 and 5 eV, but rises to 84 μm² per μm³ by 5 eV. The sphere's plasmon needs ε₁ near −3.5 and a small ε₂.", "From 6.05 eV to 6.48 eV, ε₁ is negative for one polarisation and positive for another, and that is the widest of several such stretches. But to count as hyperbolic it has to be larger in size than ε₂ in both, and no such range is 0.05 eV wide. Within that stretch it comes nearest at 6.19 eV, where ε is 0.27 + 3.4i across c and −0.27 + 3.4i along c."]}, "run_times": {"this_property": ["r²SCAN single point with independent-particle optics (13 atoms, 256 k-points, 128-point k-mesh for the optics, 199 bands, k·p interpolation between the k-points): 1.8 min on 4 vCPUs (AMD EPYC)."]}}